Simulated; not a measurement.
{"formula": "CmHAt2", "space_group": "P6_3/mmc", "property": "band gap", "method": {"name": "HSE06, without phonons or spin–orbit coupling, but for the values that name the coupling", "program": "dft", "known_error": "We have no test on such magnets, and in our tests on four magnetic dioxides of actinides HSE06 missed the measured gap by 0.3 eV on average."}, "notes": ["Whether the gap is direct is judged in the zone of the magnetic cell, which is 4 times as large as the crystal's primitive cell and folds its bands.", "That is with the moments along c, and is only an estimate, since a magnet's band edges may be other states in the two methods.", "The remaining notes are on the crystal's structure and ground state.", "Nearly all the compounds of At and Cm from which the hull is built are copies of like elements' compounds, so a missing competing phase is likelier than usual.", "Spin–orbit coupling, left out unless a result names it, is strong in At. In our r²SCAN tests it raised four astatides' formation energies by 0.2 eV per At atom, lowered KAtF₄'s by as much, and narrowed the astatides' gaps by up to 0.9 eV.", "r²SCAN+rVV10 can choose the wrong magnetic order, or give one to a crystal that really has none."], "caution": "The crystal's structure or ground state is in some doubt; see the notes after the results.", "values": {"band_gap_eV": 3.35, "gap_type": "direct", "least_direct_gap_eV": 3.35, "band_gap_with_spin_orbit_eV": 2.52}, "structure": {"cell": {"a": 4.112, "c": 15.984}, "sites": [["Cm", "2b", 0, 0, 0.25], ["H", "2c", "1/3", "2/3", 0.25], ["At", "4f", "1/3", "2/3", 0.61]], "relaxed_in": "r²SCAN+rVV10", "starting_structure": "a guess, made by putting other elements into another crystal's structure, with its cell estimated from like compounds, by learned potentials and a fit to DFT's volumes"}, "ground_state": {"method": "r²SCAN+rVV10", "program": "dft", "energy_above_hull_meV_per_atom": 0, "band_gap_eV": 2.53, "band_gap_with_spin_orbit_eV": 1.71, "magnetic_order": "antiferromagnetic"}, "notes_on_the_results": {"notes": ["The gap with spin–orbit coupling is HSE06's, less the 0.83 eV that the coupling takes from the gap in r²SCAN+rVV10 on this structure.", "The remaining notes are on the crystal's structure and ground state.", "The ground state's band edges weren't searched for again with spin–orbit coupling, so its gap with that may be too wide."]}, "run_times": {"this_property": ["HSE06 single point with band energies (32 atoms, 4 k-points, bands at 6 k-points, spin-polarised): 10 min on 32 vCPUs (AMD EPYC)."]}}